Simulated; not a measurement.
{"formula": "Ba3HfSn2O9", "space_group": "P-3m1", "property": "Raman spectrum", "method": {"name": "harmonic modes at Γ, from force constants, Born charges and Raman tensors by perturbation theory in r²SCAN, with Placzek's formula for a powder's areas at 532 nm and 300 K, off resonance", "program": "The DFT code, with our own scripts for the modes, their symmetries and their areas", "known_error": "In our tests on 40 insulators, half of 110 measured Raman lines were met within 1.4%, and nine in ten within 7%; the line of largest area was the one that is measured strongest in 8 of 10 crystals (whose spectra we took from memory), and no efficiency was set against a measured one."}, "notes": ["Strongest means of largest area. Widths aren't calculated, and a narrow line may stand taller.", "Only a few kinds of bond are examined in naming a mode's motion, so it may also stretch others.", "The values leave out spin–orbit coupling.", "The remaining notes are on the crystal's structure and ground state.", "The gap in r²SCAN is typically 20 to 30% too narrow, by our tests."], "caution": "Some of these results are doubtful; see the notes after them.", "structure": {"cell": {"a": 5.862, "c": 7.181}, "sites": [["Ba", "1a", 0, 0, 0], ["Ba", "2d", "1/3", "2/3", 0.3303], ["Hf", "1b", 0, 0, 0.5], ["Sn", "2d", "1/3", "2/3", 0.833], ["O", "3e", 0.5, 0, 0], ["O", "6i", 0.1671, 0.8329, 0.6673]], "relaxed_in": "r²SCAN", "starting_structure": "a calculated one from the Alexandria database"}, "values": {"lines_allowed_by_symmetry": 9, "strongest_line_cm-1": 783, "strongest_line_percent_of_area": 47, "strongest_line_efficiency_1e-9_per_cm_per_sr": 40, "total_efficiency_1e-9_per_cm_per_sr": 85, "lines": [{"frequency_cm-1": 102, "symmetry": "A1g", "area_percent_of_strongest": 1, "kinetic_energy_and_motion": "Ba 94%"}, {"frequency_cm-1": 106, "symmetry": "Eg", "area_percent_of_strongest": 3, "kinetic_energy_and_motion": "Ba 95%"}, {"frequency_cm-1": 160, "symmetry": "Eg", "area_percent_of_strongest": 7, "kinetic_energy_and_motion": "O 78%, Sn 19%"}, {"frequency_cm-1": 244, "symmetry": "A1g", "area_percent_of_strongest": 19, "kinetic_energy_and_motion": "Sn 87%"}, {"frequency_cm-1": 264, "symmetry": "Eg", "area_percent_of_strongest": 4, "kinetic_energy_and_motion": "Sn 75%, O 24%"}, {"frequency_cm-1": 359, "symmetry": "Eg", "area_percent_of_strongest": 2, "kinetic_energy_and_motion": "O 98%"}, {"frequency_cm-1": 404, "symmetry": "A1g", "area_percent_of_strongest": "<1", "kinetic_energy_and_motion": "O 94%"}, {"frequency_cm-1": 584, "symmetry": "Eg", "area_percent_of_strongest": 76, "kinetic_energy_and_motion": "O 99%; stretches Sn–O and Hf–O"}, {"frequency_cm-1": 783, "symmetry": "A1g", "area_percent_of_strongest": 100, "kinetic_energy_and_motion": "O 98%; stretches Sn–O and Hf–O"}], "optical_modes_by_where_symmetry_allows_them": {"Raman": "4A1g + 5Eg", "infrared": "7A2u + 9Eu", "neither Raman nor infrared": "2A1u + A2g"}, "mean_electronic_permittivity": 4.24}, "ground_state": {"method": "r²SCAN", "program": "dft", "energy_above_hull_meV_per_atom": 0, "magnetic_order": "none"}, "notes_on_the_results": {"notes": ["The line at 584 cm⁻¹ is 76% as strong as the strongest, so the calculation's error could make them change places.", "In the vibration at 783 cm⁻¹, with the largest move of an atom taken as 0.1 Å, the first-order changes of length include 0.00 to +0.10 Å for Sn–O (2.06 to 2.07 Å long) and −0.10 Å for Hf–O (2.08 Å long).", "For the three strongest lines, the sites with at least 15% of the kinetic energy are: O2 (98%) in the A1g line at 783 cm⁻¹; O2 (99%) in the Eg line at 584 cm⁻¹; Sn (87%) in the A1g line at 244 cm⁻¹. An element's sites are numbered in the structure's order.", "A separate calculation of its harmonic spectrum, by frozen waves, found no imaginary mode at its own wavevectors."]}, "run_times": {"this_property": ["r²SCAN DFPT Γ-point phonons, permittivity and Born charges with their ground state (15 atoms, 4×4×4 k-mesh, further k-points of its own for the field's response): 38 s on 16 vCPUs (AMD EPYC).", "r²SCAN DFPT Raman tensors and χ⁽²⁾ with their ground state (15 atoms, 3×3×3 k-mesh, 180-point k-mesh for the density and further k-points of its own for the field's response): 77 s on 16 vCPUs (Intel Xeon).", "Together these used 31 vCPU-minutes."]}}